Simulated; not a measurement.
{"formula": "LiTl2SnBr5", "space_group": "Cmc2_1", "property": "spin–orbit splittings at the band edges", "method": {"name": "r²SCAN with spin–orbit coupling", "program": "dft", "known_error": "In our tests on 11 semiconductors with no atom heavier than tellurium, r²SCAN's split-off energies were typically 5% under the measured ones (in Carrier and Wei, arXiv:cond-mat/0403409), while its gaps are usually too narrow, and its spin splittings have had only one test against measurement (Sakano et al., arXiv:1205.3005)."}, "notes": ["The bands, and so the gap, were made self-consistent with spin–orbit coupling, with no atom moved.", "Coordinates of k are in the reciprocal axes of the conventional cell.", "The remaining notes are on the crystal's structure and ground state.", "Without spin–orbit coupling, the gap in r²SCAN+rVV10 of a halide of Tl or Pb is typically about 10% too narrow.", "With spin–orbit coupling a gap in r²SCAN+rVV10 is usually too narrow, so it needn't be nearer the real one than the gap without."], "caution": "The crystal's structure or ground state is in some doubt; see the notes after the results.", "structure": {"cell": {"a": 4.392, "b": 18.762, "c": 13.461}, "sites": [["Li", "4a", 0, 0.0399, 0], ["Tl", "4a", 0, 0.3731, 0.0823], ["Tl", "4a", 0, 0.3979, 0.7311], ["Sn", "4a", 0, 0.3111, 0.3773], ["Br", "4a", 0, 0.0145, 0.6678], ["Br", "4a", 0, 0.166, 0.4045], ["Br", "4a", 0, 0.1769, 0.0314], ["Br", "4a", 0, 0.2156, 0.7325], ["Br", "4a", 0, 0.4886, 0.4192]], "relaxed_in": "r²SCAN+rVV10", "starting_structure": "a calculated one from the Alexandria database"}, "values": {"r²SCAN_gap_without_the_coupling_eV": 2.46, "r²SCAN_gap_with_the_coupling_eV": 2.35, "valence_top_at": "zone-boundary point k = (0, 1, 0)", "conduction_bottom_at": "near k = (0, 0.08, 0)", "valence_spin_splitting_meV": 0, "valence_spin_splitting_coefficient_α_eV_Å": "under 0.05", "conduction_spin_splitting_meV": 9, "conduction_spin_splitting_coefficient_α_eV_Å": 0.15}, "ground_state": {"method": "r²SCAN+rVV10", "program": "dft", "energy_above_hull_meV_per_atom": 18, "magnetic_order": "none"}, "notes_on_the_results": {"notes": ["Without the coupling, the valence edge at the zone-boundary point k = (0, 1, 0) has three levels within 267 meV. With it, the second pair of levels there lies 232 meV lower than the first, and the third 297 meV lower. The closest fit to one threefold level has a split-off energy of 85 meV. That doesn't count as a value, since unrelated levels can fit an energy so far under their spread by chance.", "Without the coupling, the conduction edge isn't a threefold level that lies clear of the other bands, so it gets no split-off energy.", "Spins at the valence edge: the band's two branches lie within 1 meV of each other. Near the zone-boundary point k = (0, 1, 0) they have no splitting that is linear in k, or one with a coefficient under 0.05 eV Å. The fit gives about 0.012, which is too small to be resolved here.", "Spins at the conduction edge: the band's two branches lie 8.6 meV apart. The edge lies 0.028 Å⁻¹ from Γ, where time reversal makes them meet, and under 1 meV lower than the band there. Near Γ they part by 2αk, with a linear coefficient α of 0.15 eV Å along [0 1 0] and next to nothing across it. The spins keep mostly to one axis, along [1 0 0]. Their component along it makes up 98% of their squared length, with each direction of k weighted by its splitting squared. Rashba's pattern makes up 63% of the spins' squared length, with the same weights.", "The remaining notes are on the crystal's structure and ground state.", "The crystal's relaxation moved far from the starting structure."]}, "run_times": {"this_property": ["r²SCAN single point, 2 runs (18 atoms): 20 s (20 k-points) and 52 s (80 k-points) on 4 vCPUs (Intel Xeon).", "r²SCAN single point with band energies (18 atoms, 20 k-points, bands at 54 k-points): 10 s on 16 vCPUs (AMD EPYC).", "r²SCAN single point with band energies (18 atoms, 20 k-points, bands at 10 k-points): 26 s on 4 vCPUs (Intel Xeon).", "r²SCAN+SOC single point with band energies (18 atoms, 20 k-points, with a search for the band edges over many further k-points): 1.9 min on 16 vCPUs (Intel Xeon).", "Together these used 39 vCPU-minutes."]}}